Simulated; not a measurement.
{"formula": "ZnGaAlTe3Se", "space_group": "P1", "property": "spin–orbit splittings at the band edges", "method": {"name": "r²SCAN with spin–orbit coupling", "program": "dft", "known_error": "In our tests on 11 semiconductors with no atom heavier than tellurium, r²SCAN's split-off energies were typically 5% under the measured ones (in Carrier and Wei, arXiv:cond-mat/0403409), while its gaps are usually too narrow, and its spin splittings have had only one test against measurement (Sakano et al., arXiv:1205.3005)."}, "notes": ["The bands, and so the gap, were made self-consistent with spin–orbit coupling, with no atom moved.", "Coordinates of k are in the reciprocal axes of the conventional cell.", "The remaining notes are on the crystal's structure and ground state.", "The gap in r²SCAN+rVV10 is typically 20 to 30% too narrow, by our tests.", "With spin–orbit coupling a gap in r²SCAN+rVV10 is usually too narrow, so it needn't be nearer the real one than the gap without."], "structure": {"cell": {"a": 5.88, "b": 5.888, "c": 7.097, "alpha": 114.34, "beta": 113.47, "gamma": 90.9}, "sites": [["Zn", "1a", 0, 0, 0], ["Ga", "1a", 0.7545, 0.2795, 0.5137], ["Al", "1a", 0.5208, 0.5218, 0.9972], ["Te", "1a", 0.1401, 0.1224, 0.7361], ["Te", "1a", 0.3795, 0.8783, 0.2717], ["Te", "1a", 0.9107, 0.4169, 0.2707], ["Se", "1a", 0.6247, 0.6392, 0.7482]], "relaxed_in": "r²SCAN+rVV10", "starting_structure": "a calculated one from the Open Quantum Materials Database"}, "values": {"r²SCAN_gap_without_the_coupling_eV": 1.71, "r²SCAN_gap_with_the_coupling_eV": 1.49, "valence_top_at": "Γ", "conduction_bottom_at": "near k = (−0.01, 0.01, 0.49)", "valence_split_off_energy_eV": 0.73, "valence_spin_splitting_meV": 0, "valence_spin_splitting_coefficient_α_eV_Å": 0.2, "conduction_spin_splitting_meV": 8, "conduction_spin_splitting_coefficient_α_eV_Å": 0.21}, "ground_state": {"method": "r²SCAN+rVV10", "program": "dft", "energy_above_hull_meV_per_atom": 27, "magnetic_order": "none"}, "notes_on_the_results": {"notes": ["Without the coupling, the valence edge at Γ has three levels within 246 meV. With it, the second pair of levels there lies 131 meV lower than the first, and the third 820 meV lower. That fits one threefold level which the crystal field has split, with a split-off energy of 728 meV, though the levels' orbitals weren't examined.", "Without the coupling, the conduction edge isn't a threefold level that lies clear of the other bands, so it gets no split-off energy.", "Spins at the valence edge: the band's two branches lie within 1 meV of each other. Near Γ they part by 2αk, with a linear coefficient α of 0.20 eV Å roughly along [3 1 −1], 0.07 roughly along [1 3 2], and next to nothing at right angles to both. The spins keep mostly to one axis, roughly along [2 −1 2]. Their component along it makes up 100% of their squared length, with each direction of k weighted by its splitting squared. But the spin–orbit field that splits the branches keeps less to one axis than the spins do, since they follow it more fully along some axes than along others. The field's share, which is the largest α² over the sum of α² along α's three principal axes, is 89%, and counts as the overall share. Rashba's pattern makes up 49% of the spins' squared length, with the same weights.", "Spins at the conduction edge: the band's two branches lie 7.9 meV apart. The edge lies 0.019 Å⁻¹ from the zone-boundary point k = (0, 0, 0.5), where time reversal makes them meet, and 1.3 meV lower than the band there. Near that point they part by 2αk, with a linear coefficient α of 0.21 eV Å roughly along [3 −1 3], 0.10 roughly along [1 1 0], and next to nothing at right angles to both. The spins mix Rashba's pattern with Dresselhaus's. Their component along any one axis makes up at most 81% of their squared length, with each direction of k weighted by its splitting squared. Rashba's pattern makes up 44% of the spins' squared length, with the same weights."]}, "run_times": {"this_property": ["r²SCAN single point (7 atoms, 4×4×4 k-mesh): 15 s on 4 vCPUs (AMD EPYC).", "r²SCAN single point (7 atoms, 240 k-points): 15 s on 16 vCPUs (AMD EPYC).", "r²SCAN single point with band energies (7 atoms, 4×4×4 k-mesh, bands at 196 k-points): 14 s on 16 vCPUs (AMD EPYC).", "r²SCAN single point with band energies (7 atoms, 4×4×4 k-mesh, bands at 36 k-points): 26 s on 4 vCPUs (AMD EPYC).", "r²SCAN+SOC single point with band energies (7 atoms, 4×4×4 k-mesh, with a search for the band edges over many further k-points): 49 s on 16 vCPUs (AMD EPYC).", "Together these used 24 vCPU-minutes."]}}